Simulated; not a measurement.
{"title": "Dissociative adsorption, on bare monoclinic ZrO₂(-111): Sn(NMe₂)₄ dissociates at its bond to NMe₂", "sort": "dissociative adsorption", "process": "Steps of this sort occur in chemical vapour and atomic layer deposition. These molecules and this surface are one of many combinations that were calculated for comparison, and need not be a working process.", "equation": "Sn(NMe₂)₄ → Sn(NMe₂)₃* + NMe₂*", "notation": "A star marks what is bound to the surface. NMe₂ is dimethylamido.", "surface": "bare monoclinic ZrO₂(-111)", "molecules": ["Sn(NMe₂)₄, tetrakis(dimethylamido)tin (TDMASn)"], "series": [{"series": "on several surfaces: Sn(NMe₂)₄ dissociates at its bond to NMe₂", "what_changes": "the surface", "here": "bare monoclinic ZrO₂(-111)"}, {"series": "on bare monoclinic ZrO₂(-111): M(NMe₂)₄ dissociates at its bond to NMe₂", "what_changes": "the central atom M", "here": "Sn"}], "method": {"slab": "The slab was cut from the bulk crystal, with 3 trilayers, of which the lowest is held. Its back is bare and relaxed. The cell has r²SCAN+rVV10's own lattice constants. For this record DFT relaxed all but the 36 held atoms of the slab's 108 (Zr₃₆O₇₂), in a periodic cell of 11.97 by 12.18 Å at 114° (1.33 nm²) that is 27.5 Å high. Any DFT that went into making the slab beforehand, as for its lattice constants, was done in our DFT code, another plane-wave PAW code.", "dft": "Plane-wave PAW DFT in VASP 6.6.1, with a cutoff of 500 eV, the Γ point alone, Gaussian smearing of 0.01 eV and a dipole correction. Each gas is one molecule in a box, at the same cutoff. The PAW datasets are VASP's C_GW_new, H_GW, N_GW_new, O_GW_new, Sn_d and Zr_sv_GW, whose projectors are applied in real space on slabs. Structures were converged on r²SCAN+rVV10's own forces, to 0.03 eV/Å unless a doubt says otherwise, by our optimiser, in which a learned potential only chooses the next point. Each energy is then a single point from a fresh start, with its total moment held at a whole number. Where a closed shell on a slab had orbitals that polarise easily, or a narrow gap, a start with opposed moments was tried too, and a triplet if that won, if the gap was narrow or, in r²SCAN+rVV10, if one atom had filled and empty levels close together. A molecule with a small gap was tried at other total moments. Other methods began from r²SCAN+rVV10's moments, and on a slab kept an open shell's total. The lowest state is given, and that search can miss a lower one. The values in HSE06-D3(BJ), rev-vdW-DF2 and RPBE are such single points on r²SCAN+rVV10's structures, and not those methods' own minima or saddles. RPBE has no dispersion term, so can put a state that dispersion binds, as it does a large adsorbed molecule, far too high. Short launches in RPBE start each run, seed its spins, and print the charges of r²SCAN+rVV10's orbitals, which they then hold still. Their energies and forces, of which VASP can warn, aren't used.", "search": "Paths were searched with the potential PET-MAD (PET-MAD-S 1.6, learned from r²SCAN without spin), with D3(BJ) added. From 16 choices of reacting atoms it relaxed 224 poses with the bonds half made, tried to climb from 32 of them to saddles, and drove the bonds from 20 other starts, and found 13 paths, repeats included. The choices were of these sorts: with the molecule's Sn brought to an O atom bonded to two Zr, and its N to a Zr atom bonded to six O, across the bond between those; with the molecule's Sn brought to an O atom bonded to two Zr, and its N to a Zr atom bonded to six O; with the molecule's Sn brought to an O atom bonded to three Zr, and its N to a Zr atom bonded to six O, across the bond between those; with the molecule's Sn brought to an O atom bonded to three Zr, and its N to a Zr atom bonded to six O; with the molecule's Sn brought to an O atom bonded to four Zr, and its N to a Zr atom bonded to six O; with the molecule's Sn brought to an O atom bonded to four Zr, and its N to a Zr atom bonded to six O, across the bond between those. A second learned potential made 181 further searches for saddles and relaxed 200 poses of the adsorbed gas. 4 of the lowest paths were then tried in DFT. The record gives one that runs downhill from the gas if there is one, and otherwise the lowest, preferring those without side reactions. Each saddle has a negative curvature in DFT, and was followed down on both sides. A lower path, or another reaction altogether, may exist. Any barrier between the gas and the path's start wasn't searched for in DFT.", "zero_point_terms": "They are harmonic, from the vibrations of 18 atoms at and around the reacting bonds, with all the others held. Each is for r²SCAN+rVV10's own states, and needn't suit a method whose value is between others. None is given for a value whose free molecule isn't wholly among those atoms. DFT's are from central differences of 0.03 Å, which soften the turning of an X–H, so that a free H₂'s or HF's reads up to about 200i cm⁻¹. "}, "known_errors": ["This sort of step missed our check against measurements. Against 2 measured activation energies of water's and methanol's sticking on Si(001), with zero-point terms added, r²SCAN+rVV10 was off by 0.45 eV on average (123% of their mean size), and too low in each. On the same structures the error was 0.27 eV (74%) in HSE06-D3(BJ), 0.33 eV (92%) in rev-vdW-DF2, 0.15 eV (40%) in RPBE. An apparent activation energy of sticking is only a rough measure of the saddle's energy from the gas. No precursor was checked. These checks, and any counts of repeated searches, are from calculations in our DFT code, another code. On our DFT code's structures for 81 cases, VASP's barriers and energies differed from that code's by a mean 0.016 eV in r²SCAN+rVV10 (1.4% of their mean size), by 0.009 eV or less in HSE06-D3(BJ) and RPBE (under 1%), and by 0.031 eV in rev-vdW-DF2 (3%). In the 38 quickest of 64 cases that were repeated whole, r²SCAN+rVV10's values differed by a median 0.013 eV (1%). But three of those searches ended with another path or site, and had values up to fourfold, or 1.5 eV, apart.", "In 97 random steps of this kind, searched with one potential, a second search with twice the tries found a path more than 0.1 eV lower, or one with no barrier, in 16, where barriers averaged 0.9 eV. Three slower ones hadn't ended, and neither search can find a mechanism that wasn't among its routes.", "In our DFT code, a finer k-mesh moved barriers and reaction energies by under 0.01 eV on average (under 1%), and by 0.17 eV at most.", "Energies are electronic ones, extrapolated to no smearing, with no zero-point, thermal or entropy terms and no spin–orbit coupling. They hold for this slab and coverage, and the slab's size wasn't varied for this case."], "reacting_bonds": {"site_and_mechanism": "with the molecule's Sn brought to an O atom bonded to three Zr, and its N to a Zr atom bonded to six O", "bonds_to_form": ["Sn109–O86", "N111–Zr97"], "bonds_to_break": ["Sn109–N111"]}, "outcome": "One saddle was found on the path.", "values": [{"quantity": "barrier", "definition": "The energy of the saddle less that of the adsorbed complex. The path itself starts 0.27 eV above the latter, and no barrier between those two was calculated.", "eV": {"r²SCAN+rVV10": 0.37, "HSE06-D3(BJ)": 0.33, "rev-vdW-DF2": 0.32, "RPBE": 0.51}, "agreement": "The slab's 3 methods with dispersion span 0.05 eV, or 14% of r²SCAN+rVV10's value.", "zero_point_term_to_add_eV": {"r²SCAN+rVV10": -0.03}}, {"quantity": "saddle's energy from the gas", "definition": "The energy of the saddle less that of the reactants apart. It's negative where the saddle lies below the gas's level.", "eV": {"r²SCAN+rVV10": -2.93, "HSE06-D3(BJ)": -3.09, "rev-vdW-DF2": -2.46, "RPBE": 0.83}, "agreement": "The slab's 3 methods with dispersion agree on the sign, and span 0.63 eV, or 22% of r²SCAN+rVV10's value. RPBE, without dispersion, has the opposite sign to r²SCAN+rVV10."}, {"quantity": "reverse barrier", "definition": "The energy of the saddle less that of the path's end.", "eV": {"r²SCAN+rVV10": 0.01, "HSE06-D3(BJ)": 0.04, "rev-vdW-DF2": -0.01, "RPBE": -0.02}, "agreement": "The slab's 3 methods with dispersion lie on both sides of zero, and span 0.05 eV.", "zero_point_term_to_add_eV": {"r²SCAN+rVV10": -0.01}}, {"quantity": "largest rise", "definition": "Each method's own largest rise from one state to a later one, between the reactants and the products, among the states that it calculated. In r²SCAN+rVV10 it's from the adsorbed complex to the saddle.", "eV": {"r²SCAN+rVV10": 0.37, "HSE06-D3(BJ)": 0.33, "rev-vdW-DF2": 0.33, "RPBE": 0.85}, "agreement": "The slab's 3 methods with dispersion span 0.04 eV, or 11% of r²SCAN+rVV10's value.", "zero_point_term_to_add_eV": {"r²SCAN+rVV10": -0.03}}, {"quantity": "adsorption energy", "definition": "The energy of the adsorbed complex less that of the reactants apart. It's negative where the gas binds, before it reacts. Only places near the reacting sites were searched.", "eV": {"r²SCAN+rVV10": -3.3, "HSE06-D3(BJ)": -3.42, "rev-vdW-DF2": -2.79, "RPBE": 0.32}, "agreement": "The slab's 3 methods with dispersion agree on the sign, and span 0.63 eV, or 19% of r²SCAN+rVV10's value. RPBE, without dispersion, has the opposite sign to r²SCAN+rVV10."}, {"quantity": "reaction energy", "definition": "The energy of the path's end less that of the reactants apart. It's negative where the step releases energy. The product is the minimum in which this path ends, and may not be the lowest.", "eV": {"r²SCAN+rVV10": -2.94, "HSE06-D3(BJ)": -3.13, "rev-vdW-DF2": -2.45, "RPBE": 0.85}, "agreement": "The slab's 3 methods with dispersion agree on the sign, and span 0.68 eV, or 23% of r²SCAN+rVV10's value. RPBE, without dispersion, has the opposite sign to r²SCAN+rVV10."}, {"quantity": "reaction energy to the lowest product found", "definition": "The same equation's energy, to the lowest product of a separate search over sites and conformers, which a learned potential proposed and DFT relaxed. No path to that product was calculated. This case's series take this value. Its route or site, before it relaxed: with the molecule's Sn brought to an O atom bonded to two Zr, and its N to a Zr atom bonded to six O. In it Zr92 is bonded to N111, O104, O85, O95, O102, O80 and O71; O107 is bonded to Sn109, Zr83 and Zr97; Sn109 is bonded to O107, N120, N129, N138 and O100; N111 is bonded to C110, C112 and Zr92.", "eV": {"r²SCAN+rVV10": -3.48, "HSE06-D3(BJ)": -3.71, "rev-vdW-DF2": -3.04, "RPBE": -0.2}, "agreement": "The slab's 3 methods with dispersion agree on the sign, and span 0.67 eV, or 19% of r²SCAN+rVV10's value. RPBE, without dispersion, has the same sign as r²SCAN+rVV10."}], "notes": ["No rate is given, since the barrier or the vibrations that were calculated don't support one.", "HSE06-D3(BJ)'s exact exchange is on VASP's coarser grid (PRECFOCK = Fast). "], "states": {"about": "All of these are r²SCAN+rVV10's, unless a key names another method. An atom's number is its place in the cell, and a bonded neighbour is any atom within about 1.3 times the sum of the covalent radii, which at a saddle can be a mere contact. Energies count from the surface before the step, with any arriving gas far away. An imaginary wavenumber is from DFT's curvature along a direction that the optimiser's model gave, so its size is roughly a lower limit. A slab's gap and edges are those of the whole thin slab at its k-points, surface states and underside included, so they aren't the material's own. Where a molecule has no bound empty level, its LUMO is a state of its box. The dipole is the whole cell's, and is positive where its positive end is on top. Bader's charges are from VASP's smooth valence density, in basins that critic2 found, and in tests lay up to 0.23 e from those of our DFT code (about 6% of Si's, and 10% of H's). ", "in_order": [{"state": "the surface before the step", "is": "a minimum", "bonded_neighbours_Å": {"O86": "Zr83 2.09, Zr93 2.11, Zr88 2.15", "Zr97": "O107 1.98, O73 2.00, O94 2.13, O76 2.26, O103 2.27, O100 2.28"}, "bader_charges_e": {"O86": -1.34, "Zr97": 2.64}, "gap_eV": {"r²SCAN+rVV10": 4.16, "HSE06-D3(BJ)": 5.25}, "band_edges_from_the_vacuum_eV": {"r²SCAN+rVV10": {"highest_filled": -6.88, "lowest_empty": -2.72}, "HSE06-D3(BJ)": {"highest_filled": -7.57, "lowest_empty": -2.32}}, "dipole_e_Å": 0.0}, {"state": "the arriving gas", "is": "a molecule of SnC₈H₂₄N₄", "lengths_Å": {"Sn109–N111": 2.04}, "bonded_neighbours_Å": {"Sn109": "N111 2.04, N138 2.04, N120 2.04, N129 2.04", "N111": "C112 1.45, C110 1.45, Sn109 2.04"}, "bader_charges_e": {"Sn109": 2.08, "N111": -1.27}, "homo_lumo_gap_eV": {"r²SCAN+rVV10": 3.87, "HSE06-D3(BJ)": 4.81}}, {"state": "the adsorbed complex", "is": "a minimum off the path, the lowest that was found with the gas whole, which may lie at another site", "energy_eV": -3.3, "lengths_Å": {"Sn109–N111": 2.17, "N111–Zr97": 2.31, "N120–Zr93": 2.37}, "bonded_neighbours_Å": {"Zr93": "O86 2.10, O105 2.10, O72 2.12, O96 2.15, O81 2.25, O100 2.33, N120 2.37", "Zr97": "O94 2.08, O73 2.09, O107 2.17, O76 2.18, O103 2.19, O100 2.38, N111 2.31", "Sn109": "N138 2.06, N129 2.07, N111 2.17, N120 2.21, O107 2.25, O100 2.39", "N111": "C112 1.47, C110 1.47, Sn109 2.17, Zr97 2.31", "N120": "C121 1.46, C119 1.48, Sn109 2.21, Zr93 2.37"}, "bader_charges_e": {"Zr93": 2.65, "Zr97": 2.65, "Sn109": 2.25, "N111": -1.27, "N120": -1.25, "sum over the atoms from the gas": 0.05}, "gap_eV": {"r²SCAN+rVV10": 2.13, "HSE06-D3(BJ)": 3.13}, "dipole_e_Å": 0.21, "other_bonds_since_the_reactants": "Zr93–N120, O100–Sn109 and O107–Sn109 formed"}, {"state": "the path's start", "is": "a minimum", "energy_eV": -3.03, "lengths_Å": {"Sn109–O86": 3.1, "N111–Zr97": 2.32, "Sn109–N111": 2.41}, "other_bonds_since_the_reactants": "Zr88–N120, Zr93–N129 and O107–Sn109 formed"}, {"state": "the saddle", "is": "a saddle", "energy_eV": -2.93, "lengths_Å": {"Sn109–O86": 2.56, "N111–Zr97": 2.18, "Sn109–N111": 3.07}, "angles_deg": {"N111–Sn109–O86": 106, "Sn109–N111–Zr97": 87}, "bonded_neighbours_Å": {"O86": "Zr93 2.14, Zr83 2.14, Zr88 2.19, Sn109 2.56", "Zr97": "O94 2.11, O73 2.16, O76 2.21, O103 2.21, O100 2.24, O107 2.36, N111 2.18", "Sn109": "O107 2.00, O86 2.56, N138 2.04, N129 2.13, N120 2.24", "N111": "C112 1.45, C110 1.45, Zr97 2.18"}, "bader_charges_e": {"O86": -1.35, "Zr97": 2.66, "Sn109": 2.16, "N111": -1.25, "sum over the atoms from the gas": 0.04}, "gap_eV": {"r²SCAN+rVV10": 2.51, "HSE06-D3(BJ)": 3.43}, "dipole_e_Å": 0.61, "other_bonds_since_the_reactants": "Zr88–N120, Zr93–N129 and O107–Sn109 formed"}, {"state": "the path's end", "is": "a minimum", "energy_eV": -2.94, "lengths_Å": {"Sn109–O86": 2.37, "N111–Zr97": 2.16, "Sn109–N111": 3.29}, "bonded_neighbours_Å": {"O86": "Zr93 2.16, Zr83 2.16, Zr88 2.21, Sn109 2.37", "Zr97": "O94 2.11, O73 2.19, O103 2.21, O76 2.21, O100 2.25, O107 2.34, N111 2.16", "Sn109": "O107 2.02, O86 2.37, N138 2.04, N129 2.12, N120 2.22", "N111": "C112 1.45, C110 1.45, Zr97 2.16"}, "bader_charges_e": {"O86": -1.35, "Zr97": 2.66, "Sn109": 2.19, "N111": -1.26, "sum over the atoms from the gas": 0.05}, "gap_eV": {"r²SCAN+rVV10": 2.41, "HSE06-D3(BJ)": 3.35}, "dipole_e_Å": 0.55, "other_bonds_since_the_reactants": "Zr88–N120, Zr93–N129 and O107–Sn109 formed"}]}, "structures": {"about": "Positions in Å of the reacting groups and the atoms that hold them, with the vacuum along +z. The slab is periodic in its plane, so two bonded atoms may be printed a cell apart. The minima and saddles are r²SCAN+rVV10's.", "the path's start": "O73 0.49 10.25 12.37; O76 -2.35 11.11 12.69; Zr83 2.19 9.19 13.22; O86 0.80 7.62 13.40; Zr88 2.03 5.85 13.56; Zr93 -1.18 6.99 13.69; O94 0.82 12.59 14.00; Zr97 -0.58 11.02 13.98; O100 -1.67 9.09 14.13; O103 -1.66 12.91 14.37; O107 1.19 9.81 14.91; Sn109 0.40 8.61 16.31; C110 0.08 11.60 17.01; N111 -0.81 10.69 16.26; C112 -2.17 10.98 16.72; H113 -0.01 11.44 18.10; H114 -0.19 12.64 16.81; H115 1.12 11.45 16.72; H116 -2.93 10.57 16.04; H117 -2.34 12.06 16.74; H118 -2.37 10.57 17.72; C119 3.24 7.54 16.48; N120 2.06 6.92 15.86; C121 2.01 5.59 16.52; H122 3.17 7.49 17.57; H123 3.36 8.58 16.17; H124 4.16 6.98 16.23; H125 1.64 5.66 17.56; H126 1.40 4.86 15.99; H127 3.03 5.19 16.57; C128 -1.03 5.93 16.85; N129 -1.20 7.21 16.12; C130 -2.52 7.73 16.55; H131 -1.99 5.42 16.85; H132 -0.31 5.29 16.35; H133 -0.72 6.07 17.89; H134 -3.31 7.07 16.15; H135 -2.68 8.73 16.17; H136 -2.62 7.74 17.64; C137 2.07 9.59 18.72; N138 0.99 8.74 18.27; C139 -0.06 8.64 19.27; H140 2.74 9.86 17.91; H141 2.67 9.07 19.49; H142 1.71 10.53 19.17; H143 -0.87 8.00 18.94; H144 -0.49 9.62 19.54; H145 0.35 8.20 20.20", "the saddle": "O73 0.47 10.15 12.39; O76 -2.37 11.09 12.70; Zr83 2.18 9.20 13.22; O86 0.82 7.62 13.68; Zr88 2.05 5.81 13.55; Zr93 -1.21 6.97 13.71; O94 0.81 12.56 13.95; Zr97 -0.62 11.01 14.04; O100 -1.71 9.05 14.14; O103 -1.68 12.93 14.33; O107 1.22 9.84 14.96; Sn109 0.71 8.31 16.14; C110 -0.07 11.71 17.00; N111 -0.96 10.89 16.20; C112 -2.32 11.18 16.61; H113 -0.17 11.48 18.07; H114 -0.29 12.79 16.88; H115 0.97 11.54 16.71; H116 -3.06 10.69 15.95; H117 -2.55 12.25 16.57; H118 -2.53 10.82 17.63; C119 3.47 7.25 16.49; N120 2.25 6.71 15.87; C121 2.08 5.39 16.52; H122 3.38 7.27 17.59; H123 3.67 8.27 16.16; H124 4.33 6.60 16.27; H125 1.71 5.47 17.55; H126 1.41 4.72 15.96; H127 3.06 4.90 16.56; C128 -1.00 5.84 16.83; N129 -1.07 7.14 16.13; C130 -2.26 7.83 16.67; H131 -2.00 5.42 16.82; H132 -0.34 5.15 16.31; H133 -0.67 5.94 17.87; H134 -3.16 7.36 16.26; H135 -2.23 8.88 16.41; H136 -2.30 7.74 17.77; C137 2.29 9.72 18.35; N138 1.25 8.76 18.06; C139 0.30 8.62 19.15; H140 2.85 9.98 17.44; H141 3.01 9.31 19.08; H142 1.89 10.65 18.76; H143 -0.45 7.86 18.92; H144 -0.23 9.56 19.38; H145 0.83 8.30 20.06", "the path's end": "O73 0.46 10.12 12.39; O76 -2.37 11.08 12.71; Zr83 2.18 9.21 13.23; O86 0.84 7.61 13.78; Zr88 2.06 5.79 13.55; Zr93 -1.23 6.97 13.72; O94 0.80 12.55 13.94; Zr97 -0.63 11.00 14.07; O100 -1.72 9.04 14.15; O103 -1.68 12.93 14.32; O107 1.20 9.86 14.96; Sn109 0.79 8.22 16.07; C110 -0.16 11.76 17.01; N111 -1.04 10.95 16.18; C112 -2.40 11.21 16.58; H113 -0.25 11.50 18.08; H114 -0.39 12.84 16.92; H115 0.88 11.61 16.71; H116 -3.12 10.67 15.94; H117 -2.67 12.28 16.52; H118 -2.61 10.88 17.61; C119 3.53 7.14 16.49; N120 2.30 6.62 15.86; C121 2.10 5.29 16.50; H122 3.43 7.17 17.58; H123 3.75 8.16 16.16; H124 4.38 6.47 16.28; H125 1.73 5.37 17.53; H126 1.42 4.65 15.93; H127 3.07 4.78 16.53; C128 -0.98 5.82 16.82; N129 -1.03 7.13 16.14; C130 -2.17 7.87 16.72; H131 -2.00 5.41 16.82; H132 -0.34 5.12 16.29; H133 -0.65 5.90 17.86; H134 -3.11 7.46 16.32; H135 -2.08 8.92 16.49; H136 -2.19 7.75 17.81; C137 2.35 9.77 18.17; N138 1.33 8.77 17.95; C139 0.46 8.58 19.09; H140 2.85 10.04 17.24; H141 3.12 9.39 18.87; H142 1.94 10.69 18.61; H143 -0.26 7.79 18.91; H144 -0.10 9.49 19.36; H145 1.05 8.29 19.98"}, "run_times": ["search for the step's paths with the learned potential PET-MAD and D3(BJ) (145 atoms): 10,020 s on 16 vCPUs (AMD EPYC).", "first guesses at the step's saddles with the learned potential PET-MAD and D3(BJ) (145 atoms): 900 s on 16 vCPUs (AMD EPYC).", "searches for saddles and their ends with a learned potential, and not DFT, 3 runs (145 atoms): 35 to 632 s each on one shared H100.", "turning groups about their bonds, with no energies: 5 s on 4 vCPUs (AMD EPYC).", "relaxations with a learned potential, and not DFT, 2 runs (145 atoms): 62 to 84 s each on one shared H100.", "checks of the proposed structures with the learned potential PET-MAD and D3(BJ), 2 runs (145 atoms): 29 to 2,763 s each on 8 vCPUs (AMD EPYC, Intel Xeon).", "r²SCAN+rVV10 relaxation in VASP, with the learned potential PET-MAD choosing the steps, 9 runs (108 to 145 atoms): 532 to 1,846 s each on 32 vCPUs (AMD EPYC, Intel Xeon).", "r²SCAN+rVV10 single point in VASP, after a rough start in RPBE, 12 runs (108 to 145 atoms): 412 to 585 s each on 32 vCPUs (AMD EPYC, Intel Xeon).", "r²SCAN+rVV10 relaxation of a molecule in VASP, with the learned potential PET-MAD choosing the steps, 3 runs (37 atoms): 1,266 to 3,261 s each on 8 vCPUs (AMD EPYC).", "r²SCAN+rVV10 single point of a molecule in VASP, after a rough start in RPBE (37 atoms): 3,541 s on 8 vCPUs (AMD EPYC).", "r²SCAN+rVV10 search for saddles and their ends in VASP, with the learned potential PET-MAD choosing the steps (145 atoms): 13,860 s on 32 vCPUs (AMD EPYC).", "search for the lowest product with the learned potential PET-MAD and D3(BJ) (145 atoms): 734 s on 16 vCPUs (Intel Xeon).", "rev-vdW-DF2 single point in VASP, after a rough start in RPBE, 5 runs (108 to 145 atoms): 338 to 476 s each on 16 vCPUs (AMD EPYC, Intel Xeon).", "RPBE single point in VASP, after a rough start in RPBE, 5 runs (108 to 145 atoms): 245 to 475 s each on 16 vCPUs (AMD EPYC).", "HSE06-D3(BJ) single point in VASP, after a rough start in RPBE, 5 runs (108 to 145 atoms): 1,000 to 1,820 s each on 32 vCPUs (AMD EPYC, Intel Xeon).", "rev-vdW-DF2 single point of a molecule in VASP, after a rough start in RPBE (37 atoms): 3,101 s on 8 vCPUs (AMD EPYC).", "RPBE single point of a molecule in VASP, after a rough start in RPBE (37 atoms): 1,656 s on 8 vCPUs (AMD EPYC).", "HSE06-D3(BJ) single point of a molecule in VASP, after a rough start in RPBE (37 atoms): 210 s on 8 vCPUs (AMD EPYC).", "r²SCAN+rVV10 force constants by finite differences in VASP, 4 runs (108 to 145 atoms): 9,446 to 18,732 s each on 32 vCPUs (AMD EPYC, Intel Xeon).", "r²SCAN+rVV10 force constants by finite differences in VASP (37 atoms): 5,913 s on 8 vCPUs (Intel Xeon)."]}